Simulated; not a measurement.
{"formula": "LiLaGe", "space_group": "P-62m", "property": "optical response and colour of a metal", "method": {"name": "r²SCAN", "program": "dft", "known_error": "In our tests on 21 metals, its reflectance near 633 nm missed the measured one by 4 percentage points in the median, but by 19 to 28 in copper, TiN and AuAl₂, and in an earlier test by 38 in VN."}, "notes": ["The spectrum is that of independent particles, without local fields or spin–orbit coupling. The free electrons' damping isn't calculated, but taken as 0.1 eV. The transitions between bands are smeared by 0.1 eV, and their lifetimes, which would smooth peaks and dips, are left out.", "A reflectance is a flat surface's at normal incidence, and the colour is that of its mirror reflection in daylight. They and ε are means over polarisations. The film is free-standing and has that mean ε, and the sunlight is AM1.5G. The sphere is far smaller than the wavelength, and a value for a range is a mean over photon energy.", "r²SCAN misplaces the f levels of La, so the transitions from or to them are unreliable."], "caution": "Some of these results are doubtful; see the notes after them.", "structure": {"cell": {"a": 7.477, "c": 4.446}, "sites": [["Li", "3f", 0.2311, 0, 0], ["La", "3g", 0.5834, 0, 0.5], ["Ge", "1b", 0, 0, 0.5], ["Ge", "2c", "1/3", "2/3", 0]], "relaxed_in": "r²SCAN", "starting_structure": "a calculated one from the Open Quantum Materials Database"}, "values": {"unscreened_plasma_energy_of_free_electrons_eV": null, "polarisation_of_plasmon_and_onset": "none, as they are those of the mean ε", "lowest_plasmon_eV": null, "interband_onset_eV": null, "reflectance_percent": {"450 nm": 53, "550 nm": 52, "633 nm": 53, "650 nm": 52}, "permittivity_at_633_nm": {"ε1": 13, "ε2": 26}, "interband_ε2": {"0.5 eV": 9.7, "0.75 eV": 12, "1 eV": 8.2, "1.25 eV": 11, "1.5 eV": 14, "2 eV": 26, "3 eV": 14, "5 eV": 5.5}, "colour_CIELAB": {"L*": 77, "a*": 0, "b*": -1, "C*": 1}, "sunlight_absorbed_by_an_opaque_piece_percent": 52, "daylight_through_a_10_nm_film_percent": 19, "width_of_hyperbolic_range_eV": 0.0, "absorption_of_a_small_sphere_in_water_um2_per_um3": {"400 to 700 nm": 13, "700 to 1350 nm": 2.6}, "mean_interband_ε2_from_800_to_2500_nm": 11}, "ground_state": {"method": "r²SCAN", "program": "dft", "energy_above_hull_meV_per_atom": 0, "magnetic_order": "none"}, "notes_on_the_results": {"notes": ["In this method it is a semimetal, whose few free carriers depend on how the Fermi level is smeared. Their plasma energy comes out about 0.5 eV (0.3 across c and 0.8 along c), which is too rough to count as a value, and the plasmon gets none either.", "Up to 8 eV, the mean ε₂ of the transitions between bands has local peaks of 26 at 2.0 eV and 7.8 at 5.5 eV. It is already over 1 at 0.3 eV, the lowest energy that is looked at, so no onset is given.", "At 633 nm, depending on the polarisation, it reflects 56% across c and 47% along c, a contrast of 8 points by the unrounded values.", "Between 0.5 and 5 eV, a small sphere of it in water absorbs with its most prominent peak at 4.96 eV, where its cross-section for each volume is 76 μm² per μm³ and ε is −1.0 + 5.2i for the polarisation that absorbs most. The sphere's plasmon needs ε₁ near −3.5 and a small ε₂.", "From 3.98 eV to 4.80 eV, ε₁ is negative for one polarisation and positive for another, and that is the widest of several such stretches. But to count as hyperbolic it has to be larger in size than ε₂ in both, and no such range is 0.05 eV wide. Within that stretch it comes nearest at 4.36 eV, where ε is −2.4 + 6.2i across c and 2.5 + 5.9i along c.", "The remaining notes are on the crystal's structure and ground state.", "The ground state's bands, in r²SCAN, touch or overlap only slightly, and that functional can close a real gap."]}, "run_times": {"this_property": ["r²SCAN single point with independent-particle optics (9 atoms, 200 k-points, 139 bands, k·p interpolation between the k-points): 87 s on 4 vCPUs (Intel Xeon)."]}}